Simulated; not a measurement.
{"formula": "V2CoPd", "space_group": "P4/mmm", "property": "Bader charges", "method": {"name": "r²SCAN, with Bader's analysis of the density", "program": "our DFT code", "known_error": "In our tests on over 100 crystals, our DFT code's and VASP's mean charges of an element differed by 0.01 e in the median, and by about 0.3 e at most, in perchlorates, where our DFT code's match a calculation with all the electrons."}, "notes": ["A Bader charge is not an oxidation state: in a salt it's usually smaller, and in an alloy it also counts how the atoms share the space.", "Our own script averages the atoms' charges, and gives any maximum of the density on a bond between two like atoms of a non-metal or metalloid to those atoms.", "Electrons between the atoms, as in an electride, count as an atom's unless the density has a maximum there.", "The remaining notes are on the crystal's structure and ground state.", "r²SCAN puts the magnetic metals Cr, Fe and Co too low in energy beside many of their compounds, so one that has been made can seem unstable, most of all where that element is among its competing phases.", "r²SCAN can give a metal moments that are too large, or that the real one lacks, and can choose the wrong order."], "caution": "The crystal's structure or ground state is in some doubt; see the notes after the results.", "structure": {"cell": {"a": 2.661, "c": 7.311}, "sites": [["V", "2g", 0, 0, 0.2288], ["Co", "1c", 0.5, 0.5, 0], ["Pd", "1d", 0.5, 0.5, 0.5]], "relaxed_in": "r²SCAN", "starting_structure": "a calculated one from the Alexandria database"}, "values": {"mean_charges_e": {"V": 0.88, "Co": -0.87, "Pd": -0.89}, "mean_basin_volumes_Å3": {"V": 10.4, "Co": 13.8, "Pd": 17.1}}, "ground_state": {"method": "r²SCAN", "program": "our DFT code", "energy_above_hull_meV_per_atom": 67, "magnetic_order": "antiferromagnetic"}, "notes_on_the_results": {"notes": ["The remaining notes are on the crystal's structure and ground state.", "In its magnetic order, a distortion strains the crystal by up to 0.6%, which is averaged out in the structure that is given."]}, "run_times": {"this_property": ["Our DFT code, r²SCAN single point with Bader charges (8 atoms, 2,028 k-points, spin-polarised): 52 s on 16 vCPUs (Intel Xeon)."]}}